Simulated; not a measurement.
{"material": "amorphous Nb₀.₉Si₀.₁O₂.₄₅ on monolayer MoS₂", "family": "amorphous insulators on monolayer channels", "design": {"channel": "MoS2", "host": "Nb", "guest": "Si", "share": 0.1, "nitrogen": 0}, "what": "one periodic stack of amorphous Nb₀.₉Si₀.₁O₂.₄₅ and monolayer MoS₂, with two interfaces", "formula": "Mo12Nb28H8O80S24Si3", "method": "A stack is periodic, with one perfect trigonal prismatic sheet of 12 formula units between the two faces of a film of the insulator. The film was melted and quenched alone by the learned potential PET-MAD, with every mass set to 25 u, and four hydrogens on each face, which extra anions balance (two H₂O in an oxide). Restraints kept it within 21 Å, the anions apart, and each hydrogen on an anion near its face. That potential, with D3's dispersion, laid the sheet on the film and set the stack's height. Then r²SCAN+rVV10 relaxed its atoms for up to about eight steps at Γ, and r²SCAN at one other k-point lined up the sheet and the film's middle by the potentials at their atoms. The insulator's edges are medians over 6 cells of the glass alone, which PET-MAD quenched and r²SCAN relaxed. They are from PBE0 with 1/ε∞ of exact exchange, in one snapshot of PET-MAD's zero-point and 300 K vibrations. The sheet is cut from the 2H crystal, as r²SCAN+rVV10 relaxes that. Its edges are the free sheet's in HSE06, each moved as spin–orbit coupling moves r²SCAN's. The code is our DFT code, but for the crystal, the spin–orbit shifts and the glass's ε∞, which are VASP's.", "check_against_measurements": {"summary": "This method failed its check, against 20 barriers for holes by photoemission on MoS₂ and WS₂ of one or more layers. A change of insulator was 1.31 eV off (root mean square), where 0.5 was allowed and predicting no change gives 1.28. The values were 1.0 eV off, and the worst, one each of TiO₂ and ZnO, 2.5 eV. Three changes of channel on silica were 0.95 eV off, against 0.57. Six conduction edges by internal photoemission were from 0.4 eV too low to 1.4 eV too high. These figures are from before hydrogen was tethered to the anions in the melt. The channel's gap, which the barrier for electrons subtracts, is unchecked, as are the density, the permittivity and the bonds.", "properties": {}}, "caveats": ["The barriers rest on the dipoles of the film's faces, which the potential and the assumed amount of hydrogen set, and the standard errors leave that out. The potential feels no long-range field, and nothing keeps a film unpolarised. So a stack's barriers are for the film's middle, between faces whose own can differ by 2 eV. An insulator that is grown on a sheet may meet it quite differently, and its screening of the sheet's gap isn't included.", "A stack has a gap if r²SCAN gives it over 0.3 eV at its one k-point. The others are averaged in, and the mean is unsound if they are the majority.", "By our own rule, a cell is partly crystallised if its cations' strongest Bragg peak is over half a perfect crystal's. Glassy ones have 0.15 to 0.4 of it, and some lie between.", "The hybrid's gaps of these glasses can miss those of real films by about 2 eV either way. Silica's is 9.9 eV against a measured 8.9 (Afanas'ev and Stesmans, 2000).", "The quick quench leaves defects in some films, such as molecules of water, or silicon with under four anions."], "this_stack": {"electron_barrier_ev": 0.351, "hole_barrier_ev": 2.78, "r2scan_gap_at_one_k_point_ev": 1.565}, "mean_of_all_stacks": {"electron_barrier_ev": 0.365, "hole_barrier_ev": 2.767, "percent_with_a_gap": 100.0}, "partly_crystallised": false, "strongest_bragg_peak_of_the_cations": 0.281, "closest_pair_across_without_hydrogen": {"atoms": "S–O", "angstrom": 2.92}, "hydrogens_on_no_anion": 0, "oxygens_with_two_or_more_hydrogens": 0, "silicons_with_under_four_anions": 0, "quench_ps": 14.1, "structure_from_learned_potential": {"lattice_angstrom": [[11.0, 0.0, 0.0], [-5.5, 9.526, 0.0], [0.0, 0.0, 25.084]], "sites_fractional": [["Mo", 0.1546, 0.6566, 0.054], ["S", 0.8204, 0.3232, 0.9923], ["S", 0.8208, 0.3236, 0.1164], ["Mo", 0.3219, 0.9899, 0.0538], ["S", 0.987, 0.6556, 0.9919], ["S", 0.9881, 0.6574, 0.1158], ["Mo", 0.1545, 0.1577, 0.0537], ["S", 0.8194, 0.8225, 0.9922], ["S", 0.8215, 0.8234, 0.1162], ["Mo", 0.3218, 0.4901, 0.0541], ["S", 0.9856, 0.1561, 0.993], ["S", 0.9872, 0.158, 0.1158], ["Mo", 0.4872, 0.8228, 0.0541], ["S", 0.1551, 0.4896, 0.9924], ["S", 0.155, 0.4907, 0.116], ["Mo", 0.4872, 0.3231, 0.0545], ["S", 0.1553, 0.9903, 0.992], ["S", 0.1538, 0.9901, 0.1147], ["Mo", 0.6537, 0.6561, 0.0544], ["S", 0.322, 0.3241, 0.9919], ["S", 0.3206, 0.3238, 0.1161], ["Mo", 0.82, 0.9894, 0.0544], ["S", 0.488, 0.6567, 0.9922], ["S", 0.4871, 0.6568, 0.1163], ["Mo", 0.6541, 0.1567, 0.0543], ["S", 0.3215, 0.823, 0.9919], ["S", 0.321, 0.8232, 0.1159], ["Mo", 0.821, 0.4895, 0.0544], ["S", 0.4882, 0.1574, 0.9922], ["S", 0.4878, 0.1569, 0.1161], ["Mo", 0.987, 0.8226, 0.0534], ["S", 0.6543, 0.4889, 0.9931], ["S", 0.6543, 0.4899, 0.1165], ["Mo", 0.9871, 0.3238, 0.0543], ["S", 0.6539, 0.9899, 0.9923], ["S", 0.6534, 0.9898, 0.1161], ["Nb", 0.2586, 0.6988, 0.6196], ["Nb", 0.8203, 0.034, 0.3512], ["O", 0.0108, 0.2233, 0.3798], ["Nb", 0.1699, 0.19, 0.7162], ["O", 0.2876, 0.992, 0.2238], ["Nb", 0.9547, 0.3716, 0.3458], ["O", 0.2224, 0.3484, 0.7729], ["O", 0.8609, 0.405, 0.4183], ["O", 0.5208, 0.3516, 0.5997], ["Nb", 0.6233, 0.6536, 0.3614], ["Nb", 0.2638, 0.8563, 0.3965], ["O", 0.7368, 0.3926, 0.54], ["O", 0.6682, 0.8412, 0.3454], ["O", 0.6315, 0.3433, 0.6956], ["O", 0.773, 0.156, 0.7024], ["Nb", 0.9203, 0.1993, 0.6448], ["Nb", 0.0732, 0.9472, 0.8444], ["Nb", 0.8057, 0.2765, 0.7628], ["O", 0.023, 0.3605, 0.279], ["O", 0.5035, 0.518, 0.3067], ["O", 0.1025, 0.2597, 0.8842], ["O", 0.3534, 0.2049, 0.7453], ["Si", 0.1102, 0.1, 0.5106], ["Nb", 0.6915, 0.3584, 0.6271], ["O", 0.2301, 0.1428, 0.5541], ["Nb", 0.5204, 0.5765, 0.8264], ["Nb", 0.564, 0.8798, 0.7784], ["O", 0.8526, 0.3135, 0.6219], ["O", 0.6604, 0.2898, 0.7982], ["O", 0.7388, 0.1324, 0.5195], ["Si", 0.2885, 0.627, 0.3386], ["O", 0.4271, 0.8672, 0.5984], ["O", 0.2155, 0.1367, 0.3341], ["O", 0.9077, 0.758, 0.6969], ["O", 0.5001, 0.9143, 0.707], ["O", 0.1268, 0.2447, 0.481], ["Nb", 0.1505, 0.398, 0.8337], ["O", 0.9825, 0.3842, 0.4999], ["O", 0.1713, 0.5467, 0.7779], ["O", 0.427, 0.6301, 0.7547], ["Nb", 0.2756, 0.5178, 0.7128], ["O", 0.0664, 0.7959, 0.3921], ["Nb", 0.1431, 0.4029, 0.5313], ["O", 0.3086, 0.4179, 0.5707], ["Nb", 0.7814, 0.3097, 0.4892], ["Nb", 0.7643, 0.9786, 0.5098], ["O", 0.1103, 0.7962, 0.8617], ["O", 0.6115, 0.4547, 0.3825], ["O", 0.9684, 0.9751, 0.3752], ["O", 0.9467, 0.2922, 0.8058], ["O", 0.1024, 0.5454, 0.8677], ["Nb", 0.8871, 0.8886, 0.7369], ["O", 0.5844, 0.8113, 0.513], ["O", 0.4146, 0.6423, 0.3775], ["Nb", 0.4152, 0.3195, 0.3247], ["Nb", 0.5275, 0.3375, 0.7694], ["O", 0.1285, 0.7618, 0.6359], ["O", 0.1027, 0.7456, 0.7536], ["O", 0.5966, 0.5333, 0.763], ["O", 0.8464, 0.5429, 0.6365], ["O", 0.0576, 0.885, 0.2958], ["Nb", 0.1456, 0.1737, 0.4024], ["Nb", 0.5824, 0.9892, 0.6416], ["O", 0.3039, 0.7822, 0.3348], ["Nb", 0.3329, 0.2892, 0.6084], ["O", 0.2954, 0.5668, 0.2801], ["O", 0.6726, 0.0568, 0.7971], ["O", 0.3581, 0.0336, 0.3897], ["O", 0.6506, 0.6049, 0.8819], ["O", 0.1441, 0.5797, 0.6811], ["O", 0.7808, 0.9936, 0.4396], ["O", 0.9675, 0.0551, 0.6876], ["O", 0.3718, 0.6314, 0.6514], ["O", 0.053, 0.0735, 0.2196], ["O", 0.5797, 0.1461, 0.6232], ["O", 0.4645, 0.3659, 0.8355], ["O", 0.1358, 0.5267, 0.366], ["O", 0.3719, 0.8316, 0.8081], ["O", 0.3386, 0.2597, 0.2558], ["O", 0.3588, 0.8021, 0.4481], ["O", 0.3402, 0.5182, 0.8576], ["O", 0.0772, 0.0475, 0.7721], ["O", 0.5913, 0.775, 0.8328], ["Nb", 0.9899, 0.6382, 0.6878], ["O", 0.261, 0.0906, 0.8525], ["O", 0.6054, 0.6642, 0.4347], ["O", 0.8314, 0.4277, 0.3223], ["O", 0.529, 0.239, 0.3223], ["O", 0.3227, 0.3323, 0.3923], ["Si", 0.9756, 0.8379, 0.3528], ["O", 0.7551, 0.0135, 0.6119], ["O", 0.8997, 0.4596, 0.7321], ["Nb", 0.6764, 0.3311, 0.3772], ["O", 0.874, 0.0494, 0.2847], ["O", 0.1473, 0.0462, 0.4552], ["O", 0.6166, 0.2304, 0.4416], ["O", 0.8155, 0.71, 0.3476], ["Nb", 0.1817, 0.7134, 0.8121], ["O", 0.7078, 0.8608, 0.7345], ["O", 0.9454, 0.997, 0.5272], ["O", 0.1779, 0.5804, 0.5624], ["O", 0.2213, 0.1292, 0.6556], ["O", 0.0781, 0.31, 0.691], ["O", 0.0408, 0.2539, 0.5816], ["O", 0.3272, 0.3809, 0.6782], ["O", 0.8937, 0.8222, 0.8043], ["O", 0.3105, 0.5333, 0.4822], ["Nb", 0.1836, 0.0588, 0.2598], ["Nb", 0.4509, 0.6942, 0.458], ["O", 0.7703, 0.1786, 0.3536], ["O", 0.994, 0.9924, 0.8955], ["H", 0.3755, 0.5523, 0.2756], ["H", 0.1189, 0.4178, 0.2658], ["H", 0.9685, 0.0659, 0.2418], ["H", 0.371, 0.0434, 0.2022], ["H", 0.0854, 0.5554, 0.9047], ["H", 0.0494, 0.1566, 0.8926], ["H", 0.3268, 0.1915, 0.8503], ["H", 0.6517, 0.5216, 0.893]]}, "structure_after_r2scan": {"lattice_angstrom": [[11.0, 0.0, 0.0], [-5.5, 9.526, 0.0], [0.0, 0.0, 25.084]], "sites_fractional": [["Mo", 0.1293, 0.625, 0.053], ["S", 0.7958, 0.2913, 0.9903], ["S", 0.7954, 0.291, 0.1153], ["Mo", 0.2955, 0.9572, 0.0527], ["S", 0.962, 0.624, 0.9904], ["S", 0.9622, 0.6248, 0.115], ["Mo", 0.1286, 0.1247, 0.0525], ["S", 0.7953, 0.7911, 0.9902], ["S", 0.7958, 0.7913, 0.115], ["Mo", 0.2962, 0.4577, 0.0528], ["S", 0.9609, 0.1251, 0.9912], ["S", 0.9611, 0.1243, 0.1145], ["Mo", 0.4621, 0.7909, 0.0526], ["S", 0.1292, 0.4578, 0.9911], ["S", 0.1294, 0.4581, 0.1152], ["Mo", 0.4616, 0.291, 0.0529], ["S", 0.1298, 0.9578, 0.9906], ["S", 0.1282, 0.9576, 0.1144], ["Mo", 0.6293, 0.6248, 0.0527], ["S", 0.2959, 0.2913, 0.9902], ["S", 0.2948, 0.2905, 0.1151], ["Mo", 0.7951, 0.9572, 0.0526], ["S", 0.4627, 0.6244, 0.9903], ["S", 0.4626, 0.6246, 0.115], ["Mo", 0.6297, 0.1244, 0.0526], ["S", 0.2955, 0.7909, 0.9902], ["S", 0.2959, 0.7911, 0.1152], ["Mo", 0.7956, 0.4574, 0.053], ["S", 0.4623, 0.1244, 0.9905], ["S", 0.463, 0.1244, 0.1145], ["Mo", 0.9619, 0.7911, 0.0524], ["S", 0.6287, 0.457, 0.991], ["S", 0.6287, 0.4579, 0.1151], ["Mo", 0.9618, 0.2915, 0.053], ["S", 0.6287, 0.9575, 0.9901], ["S", 0.6288, 0.9573, 0.1149], ["Nb", 0.2678, 0.709, 0.6203], ["Nb", 0.8291, 0.0461, 0.352], ["O", 0.0219, 0.2386, 0.3803], ["Nb", 0.1754, 0.1951, 0.7174], ["O", 0.3062, 0.0156, 0.2267], ["Nb", 0.9673, 0.3865, 0.3476], ["O", 0.2241, 0.3523, 0.7737], ["O", 0.8719, 0.4174, 0.4184], ["O", 0.5313, 0.3651, 0.6009], ["Nb", 0.6373, 0.6668, 0.3622], ["Nb", 0.278, 0.8686, 0.3994], ["O", 0.7457, 0.4037, 0.5406], ["O", 0.6782, 0.8539, 0.3467], ["O", 0.6368, 0.3461, 0.6963], ["O", 0.7774, 0.1609, 0.7012], ["Nb", 0.9278, 0.2057, 0.6447], ["Nb", 0.0712, 0.9508, 0.8448], ["Nb", 0.8067, 0.2815, 0.7621], ["O", 0.0369, 0.3773, 0.2811], ["O", 0.5178, 0.5352, 0.3077], ["O", 0.0993, 0.2609, 0.8824], ["O", 0.3545, 0.2061, 0.7458], ["Si", 0.122, 0.1133, 0.5109], ["Nb", 0.7003, 0.3668, 0.6276], ["O", 0.243, 0.1587, 0.5541], ["Nb", 0.5254, 0.5837, 0.826], ["Nb", 0.5655, 0.8847, 0.7785], ["O", 0.8592, 0.3201, 0.6223], ["O", 0.6655, 0.2997, 0.7988], ["O", 0.7519, 0.1455, 0.5191], ["Si", 0.3026, 0.6433, 0.3404], ["O", 0.4381, 0.8741, 0.5988], ["O", 0.2333, 0.1441, 0.3373], ["O", 0.9112, 0.7628, 0.6965], ["O", 0.5037, 0.9193, 0.7066], ["O", 0.1358, 0.2567, 0.4811], ["Nb", 0.1544, 0.4054, 0.8345], ["O", 0.9944, 0.4007, 0.5004], ["O", 0.1745, 0.5521, 0.7779], ["O", 0.4314, 0.6373, 0.7555], ["Nb", 0.279, 0.5243, 0.7137], ["O", 0.0826, 0.8145, 0.3907], ["Nb", 0.1525, 0.413, 0.532], ["O", 0.3144, 0.4303, 0.5746], ["Nb", 0.7931, 0.323, 0.4899], ["Nb", 0.776, 0.9897, 0.5112], ["O", 0.1135, 0.8022, 0.8621], ["O", 0.621, 0.4623, 0.381], ["O", 0.9797, 0.9898, 0.3752], ["O", 0.949, 0.3007, 0.804], ["O", 0.1038, 0.551, 0.8679], ["Nb", 0.8892, 0.8928, 0.7363], ["O", 0.5975, 0.8209, 0.5139], ["O", 0.4277, 0.6547, 0.3792], ["Nb", 0.4288, 0.3356, 0.327], ["Nb", 0.5301, 0.3428, 0.7694], ["O", 0.1374, 0.7708, 0.6372], ["O", 0.1064, 0.752, 0.7542], ["O", 0.5992, 0.5387, 0.7625], ["O", 0.8529, 0.5507, 0.6363], ["O", 0.0655, 0.9027, 0.2941], ["Nb", 0.1553, 0.1852, 0.402], ["Nb", 0.5923, 0.9989, 0.6423], ["O", 0.3231, 0.8008, 0.3372], ["Nb", 0.3434, 0.3023, 0.6103], ["O", 0.3084, 0.5825, 0.2821], ["O", 0.6743, 0.0643, 0.7951], ["O", 0.3784, 0.0458, 0.3964], ["O", 0.6557, 0.6108, 0.8812], ["O", 0.1492, 0.5855, 0.6811], ["O", 0.7925, 0.0051, 0.4407], ["O", 0.9707, 0.0633, 0.6879], ["O", 0.3769, 0.6373, 0.6522], ["O", 0.0711, 0.1002, 0.2203], ["O", 0.5862, 0.153, 0.6224], ["O", 0.4655, 0.372, 0.8347], ["O", 0.1485, 0.5447, 0.3673], ["O", 0.3746, 0.8375, 0.8081], ["O", 0.3465, 0.2819, 0.2592], ["O", 0.3667, 0.8049, 0.4505], ["O", 0.3435, 0.5249, 0.8573], ["O", 0.0772, 0.0496, 0.7718], ["O", 0.5956, 0.782, 0.8331], ["Nb", 0.9969, 0.6449, 0.6889], ["O", 0.2563, 0.0985, 0.8541], ["O", 0.6172, 0.6702, 0.4355], ["O", 0.8404, 0.4373, 0.3226], ["O", 0.5317, 0.2422, 0.3245], ["O", 0.331, 0.3491, 0.3919], ["Si", 0.9895, 0.8542, 0.352], ["O", 0.7632, 0.0224, 0.6104], ["O", 0.9045, 0.4659, 0.7308], ["Nb", 0.6861, 0.3365, 0.3762], ["O", 0.884, 0.0655, 0.2859], ["O", 0.1602, 0.0606, 0.4552], ["O", 0.6293, 0.2436, 0.4421], ["O", 0.8293, 0.7236, 0.3486], ["Nb", 0.1846, 0.7197, 0.8134], ["O", 0.7101, 0.8665, 0.7343], ["O", 0.9575, 0.0086, 0.5272], ["O", 0.1889, 0.5917, 0.5626], ["O", 0.2237, 0.1385, 0.6549], ["O", 0.0877, 0.3188, 0.6898], ["O", 0.0467, 0.2618, 0.5807], ["O", 0.3381, 0.3894, 0.6807], ["O", 0.8939, 0.8242, 0.8033], ["O", 0.3235, 0.5395, 0.4837], ["Nb", 0.1975, 0.0779, 0.2605], ["Nb", 0.4628, 0.7016, 0.4597], ["O", 0.7786, 0.1911, 0.3551], ["O", 0.9858, 0.9924, 0.894], ["H", 0.3886, 0.5686, 0.2767], ["H", 0.1317, 0.4314, 0.2666], ["H", 0.9839, 0.0867, 0.2404], ["H", 0.3662, 0.0466, 0.1952], ["H", 0.0859, 0.5617, 0.9048], ["H", 0.0443, 0.1581, 0.8915], ["H", 0.3235, 0.1986, 0.8509], ["H", 0.6549, 0.5269, 0.8931]]}, "definitions": "The barrier for holes is the channel's valence edge less the insulator's, and that for electrons is the insulator's conduction edge less the channel's. By our own rule, the glass's valence edge passes over one filled level for every 20 anions, which in oxides usually puts it 0.2 to 0.7 eV under the highest, and with nitrogen can put it further. Its conduction edge passes over up to as many empty levels that are spread over fewer than ten atoms.", "run_times": ["r²SCAN and HSE06 on the channel in our DFT code, 2 runs (3 to 12 atoms): 8 to 30 s each on 16 vCPUs (AMD EPYC, Intel Xeon).", "melt, quench and vibrations of the glass with PET-MAD, 6 runs (100 atoms): 766 to 1,734 s each on 4 vCPUs (AMD EPYC, Intel Xeon).", "r²SCAN relaxation of the glass in our DFT code, 6 runs (100 atoms): 225 to 1,044 s each on 16 vCPUs (AMD EPYC, Intel Xeon).", "levels of the glass in our DFT code, once with HSE06 and twice with dielectric-dependent PBE0, 6 runs (100 atoms): 267 to 774 s each on 16 vCPUs (AMD EPYC, Intel Xeon).", "melt and quench of the film with PET-MAD, 16 runs (119 atoms): 1,344 to 2,400 s each on 4 vCPUs (AMD EPYC).", "relaxation of the sheet on the film with PET-MAD and D3, 16 runs (155 atoms): 226 to 376 s each on 4 vCPUs (AMD EPYC, Intel Xeon).", "r²SCAN+rVV10 relaxation of the stack in our DFT code, 16 runs (155 atoms): 56 to 129 s each on 16 vCPUs (AMD EPYC, Intel Xeon)."]}